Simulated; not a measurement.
{"formula": "CaFe2Si4O12", "space_group": "C2", "property": "surface energy and band edges", "of": {"face": "(0 0 1)", "terminations": ["2 O, with O at 0.68 Å, O at 1.02 Å and CaFeSi2 at 1.23 Å beneath it as cut", "O, with O at 0.30 Å and Si at 0.49 Å beneath it as cut"]}, "method": {"name": "r²SCAN+U (U = 2.5 eV on Fe) on a slab", "program": "dft"}, "notes": ["The cut breaks 4.7 Fe–O (2.03 to 2.04 Å), 4.7 Si–O (1.64 to 1.66 Å) and 2.3 Ca–O (2.36 Å) bonds per nm², for the two new faces together.", "The slab's two sides differ, so its energy and stress are their means, and any pair of numbers is in the order of the terminations.", "With a U, the d or f electrons at a face may have several states, and no other was sought.", "The slab is bare and stoichiometric. A learned potential (PET-OMat) chose its cut.", "The remaining notes are on the crystal's structure and ground state.", "In our tests on oxides, the gap in r²SCAN with a U missed measured ones by 0.5 eV on average, and was about as often too wide as too narrow.", "r²SCAN+U can choose the wrong magnetic order, or give one to a crystal that really has none."], "caution": "Some of these results are doubtful; see the notes after them.", "values": {"mean_surface_energy_J_per_m2": null, "ionisation_energy_eV": null, "electron_affinity_eV": null}, "structure": {"cell": {"a": 9.658, "b": 8.837, "c": 5.289, "beta": 107.18}, "sites": [["Ca", "2a", 0, -0.001, 0], ["Fe", "2a", 0, 0.5827, 0], ["Fe", "2b", 0, 0.7873, 0.5], ["Si", "4c", 0.2086, 0.2862, 0.0128], ["Si", "4c", 0.2093, 0.1079, 0.5212], ["O", "4c", 0.1142, 0.7794, 0.8913], ["O", "4c", 0.1155, 0.6247, 0.3808], ["O", "4c", 0.1357, 0.9442, 0.4399], ["O", "4c", 0.1453, 0.1783, 0.7508], ["O", "4c", 0.149, 0.4541, 0.9584], ["O", "4c", 0.1499, 0.2014, 0.2384]], "relaxed_in": "r²SCAN+U (U = 2.5 eV on Fe)", "starting_structure": "a calculated one from the Materials Project", "slab": {"atoms": 152, "thickness_A": 20.2, "surface_cell": {"a": 8.84, "b": 9.66, "gamma": 90.0}}}, "ground_state": {"method": "r²SCAN+U", "program": "dft", "energy_above_hull_meV_per_atom": 21, "magnetic_order": "antiferromagnetic"}, "notes_on_the_results": {"notes": ["As cut, the slab has an electric field inside, from a polar cut or from charge that passes between its sides, and it wasn't relaxed. Another termination of this face needn't have one. Such a field tilts a slab's levels, and makes its energy depend on its thickness. So its figures are unreliable, and none is given as a value."], "on_the_method": {"known_error": "None applies, since it gives no value."}}, "run_times": {"this_property": ["The learned potential PET-OMat, first guess at the structure, which DFT may not use (38 atoms): 11 s on 4 vCPUs (AMD EPYC).", "The learned potential PET-OMat, screening and relaxations of candidate slabs, 7 runs: from 10 s (at most 96 atoms) to 26 min (at most 200 atoms, 11 faces) on 16 vCPUs (AMD EPYC), summing to 44 min.", "r²SCAN+U single point, 28 runs (spin-polarised): from 13 s (38 atoms, 32 k-points) to 13 min (190 atoms, 9 k-points, cell with vacuum) on 16 vCPUs, summing to 1.9 h.", "r²SCAN+U single point, 4 runs (spin-polarised, cell with vacuum): from 8.2 min (114 atoms, 77 k-points) to 67 min (190 atoms, 36 k-points) on 32 vCPUs, summing to 2.0 h.", "r²SCAN+U relaxation in a fixed cell, 7 runs (spin-polarised, cell with vacuum): from 2.7 min (114 atoms, 4 k-points, 7 steps) to 28 min (190 atoms, 9 k-points, 8 steps) on 16 vCPUs, summing to 86 min.", "r²SCAN+U single point with band energies, 4 runs (spin-polarised): from 17 s (38 atoms, 20 k-points, bands at 1 k-point) to 18 min (190 atoms, 9 k-points, bands at 14 k-points, cell with vacuum) on 16 vCPUs, summing to 36 min.", "HSE06 single point with band energies (38 atoms, 20 k-points, bands at 4 k-points, spin-polarised): 56 s on 16 vCPUs (AMD EPYC).", "HSE06 single point, 3 runs (spin-polarised, cell with vacuum): from 9.4 min (114 atoms, 4 k-points) to 22 min (76 atoms, 8 k-points) on 16 vCPUs (Intel Xeon), summing to 51 min.", "Together these used 154 vCPU-hours.", "These runs were for 7 cuts of its faces together."]}}